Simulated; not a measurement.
{"material": "amorphous Zn₃₈Ga₃₇In₂₅ oxide", "family": "amorphous oxide semiconductors", "design": {"base": "Zn", "second": "Ga", "second_percent": 37, "third": "In", "third_percent": 25, "fourth": null, "fourth_percent": 0}, "nominal_atomic_percent": {"Ga": 16.02, "In": 10.82, "O": 56.71, "Zn": 16.45}, "method": "One cell of this glass, which learned potentials quenched from the melt and DFT then relaxed. One cell's values scatter about the glass's. Springs kept the hot anions from pairing. So fast a quench leaves more disorder than a real glass has, and the composition may really crystallise or unmix. VASP then calculated the cells in r²SCAN+rVV10 at one k-point, without spin. A cell counts as relaxed if no force is over 0.15 eV/Å. A learned potential proposes how the ions follow a strain or a field, and directions in which it slides are pinned. That can leave one cell's modulus a fifth too high. The moduli are Voigt's averages, an upper bound. Neighbours are counted within 1.32 times the cation's usual distance to its three nearest anions, and their means are over the cations. The mean bond length averages each kind of bond's median. The formation energy is from the elements' crystals and molecules, whose runs had their own cutoff and k-meshes, with no correction. The electrons' responses are plain r²SCAN's. The spectrum is of independent electrons on a finer mesh, with the empty bands raised by HSE06's shift. Tauc's line is fitted where α is 30,000 to 200,000 per cm, and no gap is given where it ends well below the cells' lowest transitions. The index is at 633 nm, from ε∞ in a finite field, with that spectrum's dispersion.", "check_against_measurements": {"summary": "Against measurements on dense films and bulk glasses of oxides and oxynitrides, this method's mean error, and its root-mean-square error in a change, were: density 1% low and 5% (45 cases); Young's modulus 18% low and 21% (29 cases); index 1% high and 3% (34 cases); dielectric constant κ 3% low and 37% (76 cases); Tauc gap 13% low and 23% (31 cases, and 1 with no value). Over amorphous materials of all sorts, they were 1% high and 2% for 50 bond lengths, and 1% high and 13% for 53 coordination numbers. No formation energy or thermal conductivity was compared.", "properties": {"density": {"bar": "met", "least_change_taken_as_resolved": "12%"}, "Young's modulus": {"bar": "missed, with an error in a change of 21% (23% among films), against a bar of 11% and 64% for predicting no change", "least_change_taken_as_resolved": "26%"}, "refractive index": {"bar": "missed, with an error in a change of 4.1% among films, against a bar of 3.5% and 19% for predicting no change", "least_change_taken_as_resolved": "7%"}, "dielectric constant κ": {"bar": "missed, with an error in a change of 37% (45% among films), against a bar of 15% and 90% for predicting no change", "least_change_taken_as_resolved": "57%"}, "mean bond length": {"bar": "missed, with an error in a change of 2.7% among films, against a bar of 2% and 22% for predicting no change", "least_change_taken_as_resolved": "4%"}, "mean coordination number": {"bar": "missed, with an error in a change of 13% (15% among films), against a bar of 10% and 69% for predicting no change", "least_change_taken_as_resolved": "17%"}}}, "atoms_in_the_cell": {"Ga": 16, "In": 10, "O": 55, "Zn": 16}, "density_g_per_cm3": 5.69, "youngs_modulus_gpa": 74.121, "mean_coordination": 4.548, "mean_bond_length_angstrom": 1.987, "formation_energy_ev_per_atom": -1.774, "bulk_modulus_gpa": 94.856, "shear_modulus_gpa": 27.056, "failures": [], "structure_from_the_learned_potential": {"cubic_cell_side_angstrom": 10.734, "positions_angstrom": {"Ga": [[2.034, 6.819, 6.772], [8.759, 10.142, 6.817], [4.574, 5.58, 4.934], [9.831, 5.554, 1.813], [8.896, 9.198, 3.749], [9.938, 7.514, 8.414], [8.227, 2.517, 7.211], [3.371, 9.787, 1.151], [9.992, 8.611, 0.873], [0.717, 9.347, 6.164], [0.109, 2.378, 5.18], [2.872, 1.091, 5.068], [8.01, 1.209, 4.168], [3.919, 10.362, 8.814], [5.124, 7.629, 0.004], [3.094, 5.339, 9.609]], "In": [[6.122, 9.556, 2.767], [3.197, 8.544, 4.394], [4.624, 4.811, 1.895], [0.44, 0.345, 2.49], [8.726, 0.954, 10.054], [4.999, 7.492, 7.518], [2.026, 6.852, 1.441], [7.748, 3.457, 1.733], [0.193, 4.054, 9.854], [0.9, 10.16, 9.994]], "O": [[8.393, 5.095, 2.932], [3.734, 7.039, 5.782], [5.686, 4.73, 3.735], [2.259, 10.137, 5.426], [4.866, 9.58, 7.457], [3.035, 8.466, 2.353], [10.545, 2.0, 9.497], [10.689, 3.844, 4.15], [1.731, 2.128, 6.137], [6.861, 2.187, 3.088], [0.494, 6.229, 2.801], [1.061, 8.366, 0.348], [1.384, 7.748, 5.149], [2.188, 3.675, 8.811], [8.151, 0.843, 7.991], [10.092, 10.678, 0.665], [2.064, 1.438, 3.418], [2.142, 0.069, 8.546], [9.01, 7.082, 1.141], [1.463, 5.154, 6.191], [7.332, 3.794, 8.148], [10.037, 2.956, 6.827], [10.532, 10.682, 7.08], [4.768, 0.161, 1.743], [7.724, 2.832, 5.418], [2.052, 0.324, 0.959], [7.256, 2.304, 0.05], [6.133, 6.194, 6.302], [7.247, 10.231, 10.496], [3.91, 6.285, 0.432], [4.647, 1.14, 9.492], [10.101, 5.685, 8.629], [6.16, 7.403, 9.269], [3.188, 5.56, 3.394], [9.308, 6.008, 5.601], [9.611, 8.804, 9.694], [3.17, 6.641, 8.283], [7.662, 7.837, 3.883], [5.103, 9.263, 4.491], [3.982, 9.098, 10.282], [4.357, 4.079, 6.056], [9.942, 1.133, 4.119], [7.52, 10.708, 5.527], [5.962, 7.875, 1.59], [8.332, 8.356, 7.48], [9.748, 8.984, 5.352], [4.736, 4.399, 9.142], [0.783, 8.033, 7.579], [9.684, 4.029, 0.824], [6.5, 4.962, 0.905], [1.59, 5.316, 0.051], [7.953, 10.498, 2.867], [4.654, 1.381, 5.198], [3.888, 3.12, 0.972], [10.443, 9.074, 2.715]], "Zn": [[0.741, 1.488, 7.858], [5.582, 10.525, 5.89], [8.749, 4.372, 4.66], [2.667, 3.758, 6.92], [5.724, 2.925, 4.611], [3.293, 1.688, 1.968], [3.723, 2.744, 9.751], [10.333, 4.928, 6.873], [5.904, 0.815, 0.191], [10.46, 7.092, 4.458], [7.528, 8.797, 9.327], [7.739, 7.184, 5.776], [6.538, 4.024, 9.914], [5.746, 4.499, 7.364], [7.321, 6.648, 2.231], [1.507, 4.942, 4.083]]}}, "structure_relaxed_by_dft": {"cubic_cell_side_angstrom": 10.693, "positions_angstrom": {"Ga": [[2.027, 6.802, 6.752], [8.726, 10.087, 6.805], [4.596, 5.588, 4.921], [9.815, 5.508, 1.79], [8.851, 9.169, 3.745], [9.88, 7.468, 8.385], [8.197, 2.489, 7.198], [3.305, 9.769, 1.111], [9.955, 8.582, 0.877], [0.721, 9.313, 6.155], [0.127, 2.365, 5.153], [2.883, 1.077, 5.06], [7.972, 1.21, 4.146], [3.921, 10.328, 8.758], [5.103, 7.599, 0.009], [3.069, 5.323, 9.578]], "In": [[6.083, 9.572, 2.681], [3.187, 8.502, 4.362], [4.607, 4.817, 1.895], [0.435, 0.325, 2.487], [8.661, 0.924, 10.045], [5.0, 7.452, 7.502], [2.001, 6.849, 1.42], [7.71, 3.432, 1.727], [0.195, 3.991, 9.824], [0.836, 10.175, 9.907]], "O": [[8.382, 5.052, 2.917], [3.739, 7.041, 5.777], [5.708, 4.737, 3.705], [2.28, 10.084, 5.44], [4.893, 9.53, 7.424], [3.002, 8.455, 2.331], [10.513, 1.924, 9.488], [10.667, 3.833, 4.123], [1.744, 2.125, 6.118], [6.801, 2.161, 3.062], [0.505, 6.204, 2.784], [1.074, 8.383, 0.325], [1.376, 7.709, 5.121], [2.159, 3.642, 8.781], [8.086, 0.814, 7.984], [10.014, 10.627, 0.699], [2.044, 1.413, 3.422], [2.148, 0.082, 8.491], [8.981, 7.036, 1.114], [1.477, 5.126, 6.176], [7.338, 3.802, 8.123], [10.011, 2.925, 6.816], [10.496, 10.644, 7.096], [4.701, 0.197, 1.715], [7.699, 2.811, 5.397], [2.004, 0.372, 0.924], [7.217, 2.302, 0.042], [6.117, 6.154, 6.271], [7.176, 10.169, 10.53], [3.878, 6.262, 0.436], [4.664, 1.166, 9.388], [10.069, 5.64, 8.617], [6.152, 7.334, 9.244], [3.202, 5.577, 3.397], [9.295, 5.982, 5.593], [9.565, 8.794, 9.651], [3.158, 6.635, 8.268], [7.666, 7.769, 3.875], [5.082, 9.254, 4.415], [3.977, 9.072, 10.223], [4.354, 4.059, 6.013], [9.904, 1.124, 4.1], [7.501, 10.659, 5.498], [5.922, 7.829, 1.609], [8.277, 8.301, 7.462], [9.706, 8.964, 5.355], [4.712, 4.387, 9.095], [0.776, 8.004, 7.573], [9.654, 3.959, 0.821], [6.48, 4.958, 0.905], [1.548, 5.303, 0.052], [7.93, 10.464, 2.834], [4.658, 1.386, 5.206], [3.86, 3.135, 0.963], [10.424, 9.007, 2.736]], "Zn": [[0.769, 1.507, 7.821], [5.579, 10.467, 5.851], [8.722, 4.358, 4.653], [2.681, 3.737, 6.893], [5.693, 2.929, 4.592], [3.242, 1.709, 1.957], [3.696, 2.727, 9.71], [10.312, 4.899, 6.856], [5.847, 0.846, 0.186], [10.401, 7.087, 4.41], [7.487, 8.757, 9.326], [7.721, 7.148, 5.768], [6.529, 4.054, 9.872], [5.735, 4.46, 7.331], [7.292, 6.601, 2.238], [1.516, 4.953, 4.083]]}}, "run_times": ["melt and quench on the learned potential PET-MAD-S 1.6 (with VASP's single points, to correct its pressure), 6 runs (97 to 104 atoms): 2,040 to 4,030 s each on 16 vCPUs (AMD EPYC, Intel Xeon).", "r²SCAN+rVV10 relaxation in VASP, 6 runs (97 to 104 atoms): 1,009 to 5,136 s each on 16 vCPUs (AMD EPYC, Intel Xeon).", "r²SCAN response to a field in VASP, 3 runs (97 atoms): 1,446 to 4,341 s each on 16 vCPUs (AMD EPYC, Intel Xeon).", "r²SCAN+rVV10 force constants in VASP, 3 runs (97 atoms): 1,362 to 2,239 s each on 16 vCPUs (AMD EPYC, Intel Xeon).", "r²SCAN+rVV10 elastic constants in VASP, 5 runs (97 atoms): 2,690 to 3,781 s each on 16 vCPUs (AMD EPYC).", "HSE06 levels in VASP, 3 runs (97 atoms): 244 to 352 s each on 16 vCPUs (AMD EPYC, Intel Xeon).", "r²SCAN optical spectrum in VASP, 3 runs (97 atoms): 1,379 to 2,168 s each on 16 vCPUs (AMD EPYC, Intel Xeon)."]}